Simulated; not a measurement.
{"formula": "BaPbSiS4", "space_group": "P2_1/m", "property": "refractive index and optical absorption", "method": {"name": "r²SCAN+rVV10 by independent particles, moved to HSE06's gap, without excitons, local fields, phonons or spin–orbit coupling", "program": "dft", "known_error": "In our tests on 54 crystals with direct gaps over 1.2 eV, it missed the refractive index measured below the gap by 3% on average, while Abbe numbers were about a quarter too high, and absorption near the edge was often only half the measured."}, "notes": ["If p, d or f levels of Pb form a band edge, spin–orbit coupling mixes them, which can brighten a weak or forbidden transition, though not one that parity forbids, and can shrink the spread between polarisations.", "The onsets share the error of HSE06's gap. In our tests on 56 compounds of Tl, Pb or Bi, HSE06 without spin–orbit coupling missed the measured gap by 0.5 eV on average, and was usually too wide.", "Coordinates of k are in the reciprocal axes of the conventional cell.", "The remaining notes are on the crystal's structure and ground state.", "The gap in r²SCAN+rVV10 is typically 20 to 30% too narrow, by our tests.", "With spin–orbit coupling a gap in r²SCAN+rVV10 is usually too narrow, so it needn't be nearer the real one than the gap without."], "caution": "Some of these results are doubtful; see the notes after them.", "structure": {"cell": {"a": 6.553, "b": 6.673, "c": 8.6, "beta": 109.19}, "sites": [["Ba", "2e", 0.2086, 0.25, 0.4233], ["Pb", "2e", 0.274, 0.25, 0.9614], ["Si", "2e", 0.7069, 0.25, 0.7989], ["S", "2e", 0.889, 0.25, 0.054], ["S", "2e", 0.9105, 0.25, 0.6497], ["S", "4f", 0.4996, 0.4982, 0.258]], "relaxed_in": "r²SCAN+rVV10", "starting_structure": "a calculated one from the Alexandria database"}, "values": {"refractive_index_at_long_wavelengths": 2.44, "electronic_permittivity": 5.96, "refractive_index_at_589_nm": 2.58, "refractive_index_at_589_nm_by_polarisation": {"along b": 2.53, "at 46° from c": 2.59, "at 27° from a": 2.61}, "birefringence_at_long_wavelengths": 0.077, "birefringence_at_589_nm": 0.084, "abbe_number": 14, "onset_of_direct_absorption_at_1_per_μm_eV": 3.56, "onset_above_band_gap_eV": 0.18, "onset_of_direct_absorption_at_10_per_μm_eV": 3.98, "direct_absorption_at_589_nm_per_μm": 0, "efficiency_of_an_ideal_solar_cell_0.5_μm_thick_by_direct_absorption_percent": 1.0}, "ground_state": {"method": "r²SCAN+rVV10", "program": "dft", "energy_above_hull_meV_per_atom": 0, "magnetic_order": "none"}, "notes_on_the_results": {"notes": ["Every transition is moved up by 0.46 eV, which makes the least direct gap 3.47 eV, as in HSE06. The band gap in HSE06 is 3.38 eV, and without phonons nothing is absorbed between the two.", "The transition across r²SCAN+rVV10's least direct gap, at a point near k = (0.5, 0.08, 0), is weak: its Kane energy 2|p|²/m is 0.04 eV, as a mean over polarisations. The first transition at that point whose mean Kane energy is 1 eV or more lies 0.82 eV higher.", "Some polarisation reaches 1 per μm at 3.52 eV, and at 3.85 eV all of them do, a spread of 0.33 eV. The first polarisation lies nearly perpendicular to the bc plane and the last nearly perpendicular to the ab plane, 83° apart.", "Up to 10 eV, the mean ε₂, smoothed by 0.1 eV, has a peak of 11 at 5.3 eV.", "Spin–orbit coupling, which is left out, narrows the least direct gap by 0.46 eV, and may move the onsets by as much. A solar cell's efficiency could be far from this one."]}, "run_times": {"this_property": ["HSE06 single point with band energies (14 atoms, 24 k-points, bands at 9 k-points): 13 s on 16 vCPUs (AMD EPYC).", "r²SCAN+rVV10 single point with independent-particle optics (14 atoms, 60 k-points, 127 bands, k·p interpolation between the k-points): 74 s on 4 vCPUs (Intel Xeon).", "r²SCAN+rVV10 single point with independent-particle optics (14 atoms, 60 k-points, 1 k-point for the optics, 39 empty bands): 52 s on 4 vCPUs (Intel Xeon).", "Together these used 12 vCPU-minutes."]}}